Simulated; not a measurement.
{"property": "adsorption energy", "adsorbate": "SiH3(NiPr2)", "adsorbate_name": "(diisopropylamino)silane", "adsorbate_formula": "C6H17NSi", "surface": "bare Rh(111)", "series": ["Adsorption of the monoaminosilanes on bare Rh(111), changing the amino group", "Adsorption of SiH3(NiPr2) on the close-packed faces of bare metals, changing the metal"], "definition": "The energy of the slab with one adsorbate, less those of the relaxed clean slab and the free adsorbate, so that a negative one means binding. It has no zero-point, thermal or spin–orbit term.", "method": "Plane-wave PAW DFT, with a dipole correction and Gaussian smearing of 0.2 eV, extrapolated to none. r²SCAN+rVV10 relaxed the slabs at a cutoff of 570 eV with a shifted 2×2 mesh, and their energies are single points with a Γ-centred 3×3 mesh. rev-vdW-DF2 and vdW-DF2 each relaxed the lowest structure and its references again, with no search of its own (so a looser form may be lower in it) and with the slab scaled to its own lattice, at 510 eV (570 for vdW-DF2). The free adsorbate is in a box, at Γ with 0.01 eV of smearing, relaxed from a conformer that the learned potential OrbMol chose. The DFT code's cutoffs are the middle of a smooth edge, and its single points have its search for lower electronic states. The slab's runs have no spin, though r²SCAN+rVV10 would lower the clean one's free energy at this smearing by 0.10 eV by making it magnetic, which is probably an artefact.", "slab": "The slab was cut from the bulk crystal, with 4 atomic layers. The lowest 2 are held at the bulk's places. Its cell has 64 Rh, and one adsorbate on one side, which is 1.01 per nm².", "search": "The learned potential PET-MAD with D3 and another learned potential proposed poses from 240 starts and 48 further moves. DFT took a few steps in 8 trials, and went on to relax 3. The search was for the whole molecule, and didn't look for its reactions, whose products may lie much lower. Starts were put in contact, so a barrier may lie between the gas and a structure here.", "known_errors": "Against 16 measured energies of NH₃ and small organic molecules on Cu, Ag, Au and Pt, r²SCAN+rVV10 failed our check. It missed them by 0.22 eV on average (31% of their mean), always binding too strongly, and changes between like cases by 0.22 eV (42%). The other methods' errors in the energies were 11% in rev-vdW-DF2, 34% in vdW-DF2 and 55% in RPBE (4 cases). None of those adsorbates had Si. Against the RPA on its own structures, on Cu, Ru, Mo and TiN, r²SCAN+rVV10 bound molecules more strongly by 0.42 eV on average (44%, in 38 cases), and atoms and radicals by 0.45 eV (12%, in 17). rev-vdW-DF2 did so by 21% and 13%. In 70 random cases, two searches that were at least as thorough as this one differed by over 0.05 eV in five (by up to 1.2 eV, or about 50%), and in a sixth only one of them found a minimum with the molecule whole. So a lower structure is missed in a few per cent or more. In 25 cases, 1.3 to 2 times the area moved the energy by 0.02 eV on average (1%), and 0.19 at most. On ten metallic faces two more held layers moved CO's and O's energies by 0.06 eV on average (2%), and by 0.13 at most.", "adsorption_energy_eV": {"r²SCAN+rVV10": -1.05, "rev-vdW-DF2": -0.78, "vdW-DF2": -0.63}, "agreement": "The 3 functionals agree on the sign. They span 0.42 eV, or 40% of r²SCAN+rVV10's value.", "lower_product_from_another_start": {"about": "So in r²SCAN+rVV10 the whole adsorbate is at best metastable. The barrier to this wasn't calculated and may be high, and other products may lie lower.", "binding": "It is split into C6H14NSi (bonded to the surface's Rh) and 3 × H (bonded to the surface's Rh). Within the adsorbate 3 Si–H bonds opened.", "energy_from_the_same_zero_eV": {"r²SCAN+rVV10": -4.83, "rev-vdW-DF2": -4.32, "vdW-DF2": -2.63}}, "log10_of_the_desorption_rate_per_s": {"about": "Only an estimate, which takes the binding energy for the barrier. Its prefactor of 1e16 per second is assumed, and could be off by two or three powers of ten. Each 0.1 eV of error in the energy is about another, and r²SCAN+rVV10 mostly binds too strongly, so the true rate is probably higher, and may lie outside the range. A reaction may come first.", "150 °C": {"r²SCAN+rVV10": 3, "range_over_the_functionals": [3, 8]}, "300 °C": {"r²SCAN+rVV10": 7, "range_over_the_functionals": [7, 10]}}, "in_r²SCAN+rVV10": {"geometry": {"about": "A bond here is a distance within 0.4 Å of the sum of two covalent radii, or 0.3 Å with H, and a partial one within about 0.7 Å.", "binding": "Its H is near enough to the surface's Rh for a long or partial bond.", "bonds_to_the_surface": {"adsorbate H (which had bonds to 1 C) to surface Rh": {"ang": [2.24], "bond_index_ICOBI": [0.03]}}, "height_of_its_lowest_C_over_the_outermost_Rh_ang": 3.13, "its_most_changed_bonds_free_and_adsorbed_ang": {"C–H": [[1.094, 1.113], [1.092, 1.109], [1.092, 1.107], [1.092, 1.102]], "Si–H": [[1.495, 1.484], [1.485, 1.493], [1.484, 1.484]]}, "largest_move_in_the_slab_but_for_H_ang": {"Rh": 0.02}, "shortest_distance_to_its_periodic_images_ang": 4.76}, "parts_of_the_energy_eV": {"straining_the_slab": 0.01, "straining_the_adsorbate": 0.03, "between_its_periodic_images_without_the_slab": -0.01, "joining_the_two_in_those_shapes": -1.08}, "rVV10's_term_within_the_whole_eV": -0.69, "bader_charges_e": {"net_on_the_adsorbate's_atoms": 0.01, "at_its_closest_bonds_before_and_after": {"adsorbate H (which had bonds to 1 C)": [-0.02, -0.03], "surface Rh": [-0.06, -0.03]}}, "dipole_of_the_free_adsorbate_debye": 1.41, "work_function_clean_and_covered_eV": [5.23, 4.7], "d_band_centre_of_the_clean_site_from_the_fermi_level_eV": {"Rh": -1.91}, "structure": {"about": "In Å, from the slab's nearest atom, with z along the outward normal.", "cell_ang": [[10.714, 0.0, 0.0], [-5.357, 9.279, 0.0], [0.0, 0.0, 27.0]], "adsorbate": ["Si 1.47 1.87 5.91", "H 0.27 1.89 6.79", "H 2.38 2.99 6.26", "H 2.21 0.60 6.19", "C -0.06 0.09 3.11", "C -0.32 1.39 3.89", "C -1.27 2.32 3.14", "N 0.92 2.06 4.29", "C 1.79 2.60 3.24", "C 1.84 4.12 3.28", "C 3.19 1.99 3.27", "H 0.48 0.31 2.17", "H 0.57 -0.60 3.68", "H -1.00 -0.41 2.86", "H -0.82 1.11 4.82", "H -0.81 2.66 2.19", "H -1.49 3.22 3.72", "H -2.20 1.81 2.89", "H 1.34 2.31 2.26", "H 2.25 4.48 4.23", "H 0.85 4.56 3.15", "H 2.49 4.51 2.47", "H 3.15 0.90 3.17", "H 3.80 2.39 2.45", "H 3.71 2.24 4.20"], "nearest_atoms_of_the_slab": ["Rh 0.00 0.00 0.00", "Rh -1.35 2.34 0.00", "Rh 1.34 2.33 -0.02", "Rh 4.02 2.33 -0.01", "Rh 2.67 4.65 -0.01", "Rh -0.01 4.66 -0.03", "Rh 2.69 0.00 -0.03", "Rh -2.69 0.00 -0.02", "Rh -1.35 -2.31 -0.02", "Rh -4.02 2.33 -0.02", "Rh -2.69 4.65 -0.02", "Rh 1.34 -2.32 -0.02", "Rh 5.36 4.65 -0.02", "Rh 1.33 6.97 -0.02", "Rh 5.36 0.01 -0.02"]}}, "as_the_other_functionals_relaxed_it": {"rev-vdW-DF2": {"lattice_longer_by_percent": 0.6, "distance_from_its_H_to_Rh_ang": 2.4}, "vdW-DF2": {"lattice_longer_by_percent": 4.3, "binding": "No atom of it is within bonding distance of the surface, and it has no ordinary hydrogen bond.", "distance_from_its_H_to_Rh_ang": 2.79}}, "orbital_levels_from_the_vacuum_eV": {"about": "An empty level within 1.2 eV of the vacuum is left out.", "r²SCAN+rVV10": {"free_adsorbate": {"highest_filled": -5.15}}}, "runs_below": "They are those on the slab with its adsorbate, and any that ran out of memory. The references' had like inputs, and are left out with their warnings. The first steps were stopped after six on purpose, which the DFT code can call a failure.", "run_times": ["relaxations with a learned potential, and not DFT (89 atoms): 29 s on one shared H100.", "search for poses with the learned potential PET-MAD-S 1.6.0 and D3 (89 atoms): 934 s on 16 vCPUs (AMD EPYC).", "r²SCAN+rVV10 first steps from several poses in the DFT code, 3 runs (89 atoms): 241 to 1,977 s each on 8 vCPUs (AMD EPYC, Intel Xeon).", "r²SCAN+rVV10 relaxation, 3 runs (89 atoms): 80 to 1,292 s each on 8 vCPUs (AMD EPYC, Intel Xeon).", "r²SCAN+rVV10 single point, 2 runs (89 atoms): 348 to 1,462 s each on 8 vCPUs (AMD EPYC, Intel Xeon).", "rev-vdW-DF2 relaxation, 2 runs (89 atoms): 237 to 449 s each on 8 vCPUs (AMD EPYC).", "rev-vdW-DF2 single point, 2 runs (89 atoms): 102 to 148 s each on 8 vCPUs (AMD EPYC, Intel Xeon).", "vdW-DF2 relaxation, 2 runs (89 atoms): 239 to 1,210 s each on 8 vCPUs (AMD EPYC, Intel Xeon).", "vdW-DF2 single point, 2 runs (89 atoms): 104 to 171 s each on 8 vCPUs (AMD EPYC, Intel Xeon)."]}